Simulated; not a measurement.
{"formula": "Fr4PoSe", "space_group": "P4/mmm", "property": "effective masses", "method": {"name": "r²SCAN+rVV10 without spin–orbit coupling or phonons, as the bare bands' conductivity masses, averaged over each edge's carriers at 300 K", "program": "The DFT code and BoltzTraP2 26.3.1", "known_error": "Without spin–orbit coupling, masses in compounds of Tl, Pb, Bi, Po or At can be far off, and in our tests on two lead chalcogenides were about four times the measured ones or more."}, "notes": ["A carrier's mass is the harmonic mean over directions.", "The distance to the next band is the least at one k-point, among the states within 0.1 eV of the edge.", "Spin–orbit coupling on its heavy atoms can change the masses markedly.", "Spin–orbit coupling splits a degenerate valence top, and can make the holes' density-of-states mass lighter.", "The remaining notes are on the crystal's structure and ground state.", "Nearly all the compounds of Fr and Po from which the hull is built are copies of like elements' compounds, so a missing competing phase is likelier than usual.", "Without spin–orbit coupling, the gap in r²SCAN+rVV10 of a compound of Pb, Bi or Po can be far wider than the real one, as it is in PbTe and Bi₂Te₃.", "With spin–orbit coupling a gap in r²SCAN+rVV10 is usually too narrow, so it needn't be nearer the real one than the gap without."], "caution": "Some of these results are doubtful; see the notes after them.", "structure": {"cell": {"a": 6.203, "c": 8.954}, "sites": [["Fr", "4i", 0, 0.5, 0.2672], ["Po", "1a", 0, 0, 0], ["Se", "1d", 0.5, 0.5, 0.5]], "relaxed_in": "r²SCAN+rVV10", "starting_structure": "a guess, made by putting other elements into another crystal's structure, with its cell estimated from like compounds, by learned potentials and a fit to DFT's volumes"}, "values": {"electron_mass_mₑ": 0.27, "electron_masses_by_direction_mₑ": {"in the ab plane": 0.27, "along c": 0.26}, "electron_density_of_states_mass_mₑ": 0.26, "effective_density_of_conduction_states_at_300_K_per_cm3": 3.3e+18, "conduction_bottom_at": "Γ", "distance_to_the_next_conduction_band_eV": 1.04, "hole_mass_mₑ": 2.5, "hole_masses_by_direction_mₑ": {"in the ab plane": 2.8, "along c": 2.0}, "hole_density_of_states_mass_mₑ": 5.7, "effective_density_of_valence_states_at_300_K_per_cm3": 3.4e+20, "valence_top_at": "Γ", "distance_to_the_next_valence_band_eV": 0.0}, "ground_state": {"method": "r²SCAN+rVV10", "program": "dft", "energy_above_hull_meV_per_atom": 34, "magnetic_order": "none"}, "notes_on_the_results": {"notes": ["Two bands meet at the valence top, to within 5 meV.", "With spin–orbit coupling the valence top is at M, so the holes' masses may differ from these."]}, "run_times": {"this_property": ["r²SCAN+rVV10 single point with band energies, 2 runs (6 atoms, 36 k-points): 29 s (bands at 24 k-points) and 35 s (bands at 45 k-points) on 4 vCPUs (Intel Xeon).", "r²SCAN+rVV10 single point with band energies, 4 runs (6 atoms, 36 k-points): from 22 s (bands at 133 k-points) to 36 s (bands at 320 k-points) on 16 vCPUs (Intel Xeon), summing to 2.1 min.", "BoltzTraP2, band interpolation and Boltzmann transport (6 atoms, 7 bands, 416 irreducible k-points): 9 s on 4 vCPUs (Intel Xeon).", "Together these used 39 vCPU-minutes."]}}